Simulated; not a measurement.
{"formula": "Ce2S3F", "space_group": "Ibam", "property": "magnetic ground state among collinear orders", "method": {"name": "r²SCAN", "program": "dft", "known_error": "On compounds of Ce, Yb and the actinides in our tests, it told rightly whether a magnet has a net moment or is an antiferromagnet in 29 of 41, and gave moments to 30 of 43 that have no magnetic order. Its competing phases and elements may have used any of our builds. Put on one zero, their energies agreed within 0.13 meV per atom in nine of ten, but about one magnetic run in fifty ended in another state."}, "notes": ["The moments are spins alone, and a site's is that within a sphere whose radius is about 0.4 of its atom's shortest bond.", "A label such as S1 counts that element's sites, in the structure's order.", "The polarisation is averaged over about 0.1 eV.", "r²SCAN leaves the 4f electron of trivalent Ce at the Fermi level, which can make an insulator a metal. A partly filled 4f shell has several states in r²SCAN, and a calculation can end in one that is up to 0.1 eV per atom above the lowest.", "r²SCAN can give a metal moments that are too large, or that the real one lacks, and can choose the wrong order.", "The moment on Ce is the spin alone, without the orbital moment, which opposes the spin and is usually larger."], "caution": "Some of these results are doubtful; see the notes after them.", "values": {"magnetic_order": "ferromagnetic", "kind_of_order_is_decided_in_this_method": false, "net_moment_μB_per_formula_unit": 1.0, "magnetisation_T": 0.082, "site_moments_μB": {"Ce": 0.55, "S1": -0.05, "S2": -0.06}, "spin_polarisation_at_fermi_level_percent": 100, "whole_band_gap_of_the_insulating_spin_eV": 1.67, "list_of_orders": [{"order": "spins opposed in none of the Ce–Ce pairs at 4.42 Å, all at 4.47 Å, none at 4.62 Å and all at 4.74 Å", "energy_meV_per_magnetic_atom": -0.1}, {"order": "parallel spins", "energy_meV_per_magnetic_atom": 0}, {"order": "spins opposed in half of the Ce–Ce pairs at 4.42 Å, none at 4.47 Å, 1/4 at 4.62 Å and all at 4.74 Å", "energy_meV_per_magnetic_atom": 1.6}, {"order": "spins opposed in none of the Ce–Ce pairs at 4.42 Å, all at 4.47 Å, all at 4.62 Å and all at 4.74 Å", "energy_meV_per_magnetic_atom": 2.6}]}, "structure": {"cell": {"a": 6.436, "b": 12.638, "c": 6.976}, "sites": [["Ce", "8j", 0.2351, 0.13, 0], ["S", "4a", 0, 0, 0.25], ["S", "8g", 0, 0.2659, 0.25], ["F", "4d", 0.5, 0, 0]], "relaxed_in": "r²SCAN", "starting_structure": "a calculated one from the Alexandria database"}, "ground_state": {"method": "r²SCAN", "program": "dft", "energy_above_hull_meV_per_atom": 83}, "notes_on_the_results": {"notes": ["By their coarse meshes of k-points, the list's energies can be several meV off.", "The magnetic order is undecided, since the lowest states are too close to rank with confidence. One of them has opposed spins and no net moment, and the values are for another. The pairs that F bridges at over 140° are Ce–F–Ce at 4.74 Å (180°).", "No state is clearly lower than this one, of those found from 11 collinear starts. The list's distances and energies, per Ce, are from rougher runs with fewer k-points, on the structure relaxed from parallel spins. With the full k-points, and relaxed only where that promised a gain, the best other state lies 0.1 meV per Ce lower. That is so slight that parallel spins are shown by convention. The list leaves out further states, from +2.7 up.", "It is a half-metal, with its gap in the minority spin."]}}